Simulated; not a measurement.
{"series": "Core levels after a step on amorphous SiO₂ with 4.1 OH per nm²: first MCl₅ binds at O–H and loses Cl as HCl; and in this step the grafted group loses Cl as HCl to another O–H", "what_changes": "the central atom M", "about": "These values are gathered from the members' own records, and the series may have further members that aren't given here. A pair of members is compared in the methods that have both. The methods disagree on it if two put it in opposite orders, each by more than any stated margin, and it's otherwise too close to tell if one is within that margin. Signs are counted likewise. A percentage is null where the mean size is within the margin. Agreement between methods doesn't show that they're right.", "quantities": [{"quantity": "Cl 2p3/2 binding energy from the clean face's vacuum level, in eV", "methods_and_checks": ["Plane-wave PAW DFT in VASP 6.6.1, as the difference of total energies with and without a core hole, corrected on a surface for the hole's periodic images. Each functional takes the same structure, which r²SCAN+rVV10 in our DFT code relaxed, mostly from a learned potential's proposal. Each element's binding energies are tied to one measured line, so the functionals' agreement on their size shows little, and it's their changes between members that test them. The runs have a frozen core, and on our test molecules r²SCAN's 2p shifts of Al, Si, P and S were on average 6 to 7% larger than all-electron PySCF's, by up to 0.6 eV, and some metals' were off by as large a share or more. A small shift whose initial- and final-state parts nearly cancel can be off by a larger one. A member with unlike atoms of an element gives the sort that its note names. Unless the quantity names an element, that atom can be of another element from one member to the next, as the one that binds comes first. Outside metals each face has its own zero, its vacuum level, so a change of binding energy between faces includes that of their potentials, and spectra wouldn't show it as it stands. Members can differ in their site and coverage, and their own records have the known errors."], "members": [{"member": "Mo", "note": "2p3/2 of Cl in Cl3Mo, bonded to Mo; its sort is unchecked against measurements", "r²SCAN": 204.89, "HSE06": 204.96, "PBEsol": 204.88}, {"member": "Nb", "note": "2p3/2 of Cl in Cl3Nb, bonded to Nb; the mean of 1 at 204.71 and 2 at 205.30 in r²SCAN; its sort is unchecked against measurements", "r²SCAN": 205.1, "HSE06": 205.18, "PBEsol": 205.08}, {"member": "Ta", "note": "2p3/2 of Cl in Cl3Ta, bonded to Ta; the mean of 1 at 204.86 and 2 at 205.50 in r²SCAN; its sort is unchecked against measurements", "r²SCAN": 205.29, "HSE06": 205.34, "PBEsol": 205.26}], "agreement": {"margin": 0.1, "all methods": {"on_each_member's_sign": {"agree": 3, "disagree": 0}, "on_each_pair's_order": {"agree": 3, "disagree": 0}}, "HSE06 against r²SCAN": {"on_each_member's_sign": {"agree": 3, "disagree": 0}, "on_each_pair's_order": {"agree": 3, "disagree": 0}, "mean_difference": 0.0667, "mean_absolute_difference_as_percent_of_the_mean_size": 0.0, "mean_absolute_difference_in_changes_between_members_as_percent_of_their_mean_size": 7.5}, "PBEsol against r²SCAN": {"on_each_member's_sign": {"agree": 3, "disagree": 0}, "on_each_pair's_order": {"agree": 3, "disagree": 0}, "mean_difference": -0.02, "mean_absolute_difference_as_percent_of_the_mean_size": 0.0, "mean_absolute_difference_in_changes_between_members_as_percent_of_their_mean_size": 5.0}}}, {"quantity": "shift from the substrate's own line, of a surface atom that the species has changed, in eV", "methods_and_checks": ["Plane-wave PAW DFT in VASP 6.6.1, as the difference of total energies with and without a core hole, corrected on a surface for the hole's periodic images. Each functional takes the same structure, which r²SCAN+rVV10 in our DFT code relaxed, mostly from a learned potential's proposal. Each element's binding energies are tied to one measured line, so the functionals' agreement on their size shows little, and it's their changes between members that test them. The runs have a frozen core, and on our test molecules r²SCAN's 2p shifts of Al, Si, P and S were on average 6 to 7% larger than all-electron PySCF's, by up to 0.6 eV, and some metals' were off by as large a share or more. A small shift whose initial- and final-state parts nearly cancel can be off by a larger one. A member with unlike atoms of an element gives the sort that its note names. Unless the quantity names an element, that atom can be of another element from one member to the next, as the one that binds comes first. Outside metals each face has its own zero, its vacuum level, so a change of binding energy between faces includes that of their potentials, and spectra wouldn't show it as it stands. Members can differ in their site and coverage, and their own records have the known errors."], "members": [{"member": "Mo", "note": "1s of surface O bonded to Si, and to Mo of the species; the mean of 1 at -0.22 and 1 at 0.53 in r²SCAN; its sort is unchecked against measurements", "r²SCAN": 0.16, "HSE06": 0.23, "PBEsol": 0.2}, {"member": "Nb", "note": "1s of surface O bonded to Si, and to Nb of the species; its sort is unchecked against measurements", "r²SCAN": -0.69, "HSE06": -0.62, "PBEsol": -0.61}, {"member": "Ta", "note": "1s of surface O bonded to Si, and to Ta of the species; its sort is unchecked against measurements", "r²SCAN": -0.58, "HSE06": -0.53, "PBEsol": -0.51}], "agreement": {"margin": 0.1, "all methods": {"on_each_member's_sign": {"agree": 3, "disagree": 0}, "on_each_pair's_order": {"agree": 2, "disagree": 0, "too_close_to_tell": 1}}, "HSE06 against r²SCAN": {"on_each_member's_sign": {"agree": 3, "disagree": 0}, "on_each_pair's_order": {"agree": 2, "disagree": 0, "too_close_to_tell": 1}, "mean_difference": 0.0633, "mean_absolute_difference_as_percent_of_the_mean_size": 13.3, "mean_absolute_difference_in_changes_between_members_as_percent_of_their_mean_size": 2.4}, "PBEsol against r²SCAN": {"on_each_member's_sign": {"agree": 3, "disagree": 0}, "on_each_pair's_order": {"agree": 2, "disagree": 0, "too_close_to_tell": 1}, "mean_difference": 0.0633, "mean_absolute_difference_as_percent_of_the_mean_size": 13.3, "mean_absolute_difference_in_changes_between_members_as_percent_of_their_mean_size": 4.7}}}]}